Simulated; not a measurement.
{"formula": "Sc7Co2Te2", "space_group": "Imm2", "property": "relaxed structure and formation energy", "method": {"name": "r²SCAN", "program": "dft", "known_error": "On magnetic metals in our tests, it missed measured formation enthalpies by 0.08 eV per atom and volumes by 2% on average. Its competing phases and elements may have used any of our builds. Put on one zero, their energies agreed within 0.13 meV per atom in nine of ten, but about one magnetic run in fifty ended in another state."}, "notes": ["A learned potential took the relaxation's first steps, and DFT finished it. No distortion of lower symmetry was looked for, except any that an order of spins or orbitals brings, so the crystal may be unstable against one.", "The hull is built from a list of measured and predicted phases of these elements, in the same method. Most of those were relaxed by a learned potential and then loosely by DFT, which in a few left the potential's cell as it was.", "In our tests the cohesive energies of 22 transition metals missed by 0.4 eV per atom on average, and a compound carries its elements' errors in proportion.", "The states at the Fermi level are averaged over about 0.1 eV.", "A label such as Sc1 counts that element's sites, in the structure's order.", "The formation energy is relative to hcp Sc (ferromagnetic in r²SCAN, unlike the real metal; the moments lower that metal by about 40 meV per Sc atom), ferromagnetic fcc Co (lower in r²SCAN than its usual form) and trigonal Te.", "Our list of phases has no other structure of this formula, so none was compared."], "caution": "Some of these results are doubtful; see the notes after them.", "values": {"formation_energy_eV_per_atom": -0.589, "energy_above_hull_meV_per_atom": 30, "cohesive_energy_eV_per_atom": 4.42, "band_gap_eV": 0.0, "states_at_fermi_level_per_eV_per_atom": 0.66, "unenhanced_sommerfeld_coefficient_mJ_per_K2_per_mol_of_atoms": 1.56, "density_g_per_cm3": 4.87, "volume_Å3_per_atom": 21.31, "magnetic_order": "antiferromagnetic", "kind_of_order_is_decided_in_this_method": true, "net_moment_μB_per_formula_unit": 0.0, "dimensions_of_bonding": 3, "is_polar": true, "nearest_neighbours_Å": {"Sc–Co": 2.59, "Sc–Te": 2.96}, "neighbours": {"Sc1": "3 Te at 2.96 Å, 10 Sc (4 at 3.45, 4 at 3.49 and 2 at 3.65 Å) and 2 Co at 3.49 Å", "Sc2": "2 Co at 2.60 Å (89° apart), 3 Te (1 at 2.96 and 2 at 3.01 Å) and 8 Sc at 3.17 to 3.65 Å", "Sc3": "3 Co (2 at 2.59 and 1 at 2.95 Å, the nearest two 89° apart), 1 Te at 2.97 Å and 10 Sc at 3.17 to 3.65 Å", "Sc4": "3 Co (2 at 2.66 and 1 at 3.39 Å, the nearest two 87° apart), 2 Te at 2.99 Å and 10 Sc at 3.19 to 3.65 Å", "Co": "9 Sc (7 at 2.59 to 2.95 and 2 at 3.39 to 3.49 Å)", "Te1": "7 Sc (3 at 2.96 and 4 at 2.99 Å)", "Te2": "8 Sc (2 at 2.96, 2 at 2.97 and 4 at 3.01 Å)"}, "shortest_distances_of_other_pairs_Å": {"Co–Co": 3.65}, "lowest_mixture_of_other_formulas": [{"formula": "Sc6CoTe2", "space_group": "P-62m", "share_of_atoms": 0.818, "formation_energy_eV_per_atom": -0.691, "structure_is_from": "the Materials Project"}, {"formula": "ScCo", "space_group": "Pm-3m", "share_of_atoms": 0.182, "formation_energy_eV_per_atom": -0.295, "structure_is_from": "the Materials Project"}], "energy_above_that_mixture_meV_per_atom": 30}, "structure": {"cell": {"a": 3.646, "b": 14.533, "c": 8.848}, "sites": [["Sc", "2a", 0, 0, 0], ["Sc", "4d", 0, 0.1361, 0.417], ["Sc", "4d", 0, 0.3134, 0.6262], ["Sc", "4d", 0, 0.3501, 0.2702], ["Co", "4d", 0, 0.2369, 0.9354], ["Te", "2a", 0, 0, 0.6654], ["Te", "2b", 0, 0.5, 0.7638]], "relaxed_in": "r²SCAN", "before_relaxation": {"source": "a calculated one, made by putting other elements into a structure from the Materials Project or the Crystallography Open Database and relaxing it with the learned potential PET-OMat", "space_group": "Imm2", "cell": {"a": 3.652, "b": 14.577, "c": 8.862}, "sites": [["Sc", "2a", 0, 0, 0], ["Sc", "4d", 0, 0.1368, 0.4194], ["Sc", "4d", 0, 0.3144, 0.6269], ["Sc", "4d", 0, 0.3505, 0.2705], ["Co", "4d", 0, 0.235, 0.9352], ["Te", "2a", 0, 0, 0.6649], ["Te", "2b", 0, 0.5, 0.7666]]}}, "notes_on_the_results": {"notes": ["Through its 1 to 3 Te, each Sc shares a face with 0 to 1 Sc, edges with 0 to 2 Sc, and corners with 7 to 16 Sc (Sc–Te–Sc 65 to 144°). That count leaves out Co.", "The relaxed crystal is itself among the listed phases, one from Alexandria.", "DFT often gives a metal weak moments that the real one lacks, so this one's may not be real.", "In its magnetic order, a distortion shifts atoms by up to 0.02 Å, which is averaged out in the structure that is given.", "Its bands and formation energy have no values with spin–orbit coupling, since the further runs for that didn't find the crystal's magnetic state again. Those runs have no gap, with the coupling or without it."]}, "run_times": {"relaxation_and_ground_state": ["The learned potential PET-OMat, first guess at the structure, which DFT may not use (11 atoms): 8 s on 4 vCPUs (AMD EPYC).", "r²SCAN single point, 4 runs (11 atoms): from 25 s (216 k-points, light settings) to 36 s (40 k-points, spin-polarised) on 4 vCPUs (AMD EPYC), summing to 2.0 min.", "r²SCAN single point, 12 runs: from 14 s (11 atoms, 432 k-points) to 4.0 min (22 atoms, 192 k-points, spin-polarised, light settings) on 16 vCPUs (AMD EPYC), summing to 18 min.", "r²SCAN relaxation, 3 runs (spin-polarised): from 58 s (11 atoms, 192 k-points, 6 steps) to 3.9 min (22 atoms, 120 k-points, 7 steps) on 16 vCPUs (AMD EPYC), summing to 6.0 min.", "r²SCAN single point with band energies (22 atoms, 270 k-points, bands at 168 k-points, spin-polarised): 9.8 min on 16 vCPUs (AMD EPYC).", "r²SCAN single point with density of states (22 atoms, 45 k-points, 360-point k-mesh for the density of states, spin-polarised): 3.1 min on 16 vCPUs (AMD EPYC).", "r²SCAN+SOC single point with density of states (22 atoms, 45 k-points, 360-point k-mesh for the density of states): 11 min on 16 vCPUs (AMD EPYC).", "Together these used 13 vCPU-hours."]}}